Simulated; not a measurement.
{"step": "cyclo[CH(O)CH2CH2CHCHCH2CH2CH]* + O* → cyclo[CCH2CH2CH(O)CHCH2CH2CH]* + OH*", "face": "Ru(0001)", "about": "Part of a network of reactions for the thermal atomic layer deposition of Ru on itself. The slab was cut from the crystal at rev-vdW-DF2's lattice (a = 2.711, c = 4.276 Å), and is 6.4 Å thick, with its lowest 50% of atoms held. In rev-vdW-DF2's tests of this slab with Cl, CO and an adatom, a finer k-mesh than the energies' moved an energy of adsorption by up to 0.01 eV (0.5%), a wider cell (where the site was the same) by 0.01 eV (0.6%), and more held layers by 0.07 eV (3.3%), where the percentages are of those energies' mean size.", "method": "Plane-wave PAW DFT in our DFT code. rev-vdW-DF2 made the structures and vibrations, from starts that learned potentials proposed, and r²SCAN+rVV10, optB88-vdW and RPBE are single points on those structures. optB88-vdW is close kin to rev-vdW-DF2, so their agreement shows little, and RPBE has no dispersion, so it binds large fragments too weakly. A star marks what is adsorbed. Each fragment is alone in its cell on a clean face, where a film that grows is crowded and rough. Energies are electronic, with no zero-point energy unless they say so. The slab is Ru100, with its lowest 50 atoms held, in a cell of 1.59 nm² by 25 Å, with a dipole correction. Its k-mesh is 2×2 shifted for structures and 3×3 shifted for energies, which are extrapolated from a Gaussian smearing of 0.2 eV. Each energy had a search for lower electronic states. rev-vdW-DF2's also tested for a magnet, and the other methods have spin only where it found one. Wavenumbers are with the slab held still, so by the reduced mass the stretch of a bond to one of its atoms is too low, by up to about half where that atom is much the lighter. Reactants and products are each at their lowest found, and apart, from runs that aren't among those timed here. Atoms count as bonded within 1.22 times the sum of their covalent radii plus 0.1 Å, and hollows of different stacking aren't told apart.", "search": "The learned potential PET-MAD began 18 scans and 40 guesses with the bonds half made, and refined the lowest, which it also tried at 24 other places. Another learned potential climbed from 32 copies of the lowest tops. DFT tried 2 of the lowest paths, and a lower one may exist. Moves between sites and conformers are taken to be faster than the step. One calculator jumped between all these structures, which is the likely cause of any warning on its trajectory's energy.", "known_errors": ["Against 15 barriers of small molecules on Ru, Rh, Ir and NiAl, derived from measurements (three are those of functionals that match molecular beams, one of them RPBE), the mean absolute error was 0.41 eV (46% of the mean size) in rev-vdW-DF2, 0.50 (55%) in r²SCAN+rVV10, 0.35 (39%) in optB88-vdW and 0.16 (18%) in RPBE. On average rev-vdW-DF2 put the 7 from the gas 0.56 eV (77%) too low, the 5 splittings on the surface 0.29 eV (31%) too low and the 3 recombinations 0.28 eV (22%) too high. In rev-vdW-DF2, 29 differences between them of over 0.2 eV (0.87 on average) were 58% off, and 86% had the right sign. So rev-vdW-DF2 missed our pass mark (0.2 eV and 25%, with differences under 50% off and 85% right in sign). RPBE met it. Trends between faces are barely tested. No measured case had a halogen, a precursor or a large ligand, or was on Mo or a silicide.", "A random 162 steps were searched again on PET-MAD alone, about three times as hard and from another seed. In rev-vdW-DF2 its top was over 0.1 eV lower (about 14% of a typical barrier) in 24, and that much higher in 11. Only 10 of the lower ones were converged saddles that lead to the products, and those were at most 0.5 eV lower.", "As a test of the program alone, VASP made r²SCAN+rVV10 single points on the same structures for 1099 steps of smaller fragments without spin. Its barriers differed from our DFT code's by a mean 0.004 eV (0.6% of their mean size), and by at most 0.03."], "outcome": "The top is a saddle that was converged on DFT's forces, with a negative curvature along its mode. DFT relaxations from its two sides gave the structures before and after it. Those could stop at 0.05 eV/Å, so either may be a shelf and no true minimum.", "top_above_the_reactants_eV": {"rev-vdW-DF2": 1.21, "r²SCAN+rVV10": 1.31, "optB88-vdW": 1.25, "RPBE": 1.25, "range": "0.10 eV, 8% of their mean size (0.10 eV without RPBE)"}, "reaction_energy_eV": {"rev-vdW-DF2": 0.27, "r²SCAN+rVV10": 0.31, "optB88-vdW": 0.29, "RPBE": 0.3, "range": "0.04 eV, 14% of their mean size (0.04 eV without RPBE)", "signs": "agree"}, "rates": {"about": "By transition-state theory, at kT/h over the highest in free energy of the top and the two sides, with no tunnelling, diffusion or count of equivalent paths. Where two fragments meet, a constant is per site, and is to be multiplied by both coverages. The adsorbate's atoms vibrate harmonically on a rigid slab, with imaginary modes and those under 50 cm⁻¹ raised to that, which understates the entropy of what is loosely bound.", "°C": [200, 300, 400], "forward": {"rev-vdW-DF2_zero_point_change_to_the_top_eV": -0.13, "rev-vdW-DF2_prefactor_over_the_top_at_300_°C_per_s": "9.2e+12", "log10_rate_constant_per_s": {"rev-vdW-DF2": [1.4, 3.5, 5.0], "r²SCAN+rVV10": [0.3, 2.6, 4.2], "optB88-vdW": [1.0, 3.2, 4.7], "RPBE": [0.9, 3.1, 4.6], "range": [1.1, 0.9, 0.8], "range_without_RPBE": [1.1, 0.9, 0.8]}}, "backward": {"rev-vdW-DF2_zero_point_change_to_the_top_eV": -0.1, "rev-vdW-DF2_prefactor_over_the_top_at_300_°C_per_s": "4.1e+12", "log10_rate_constant_per_s": {"rev-vdW-DF2": [3.7, 5.2, 6.3], "r²SCAN+rVV10": [2.9, 4.6, 5.8], "optB88-vdW": [3.5, 5.1, 6.2], "RPBE": [3.5, 5.1, 6.2], "range": [0.8, 0.6, 0.5], "range_without_RPBE": [0.8, 0.6, 0.5]}}}, "in_rev-vdW-DF2": {"apart": {"cyclo[CH(O)CH2CH2CHCHCH2CH2CH]*": "O to 1 Ru; C to 2 Ru (×3); H to 1 Ru (×3)", "O*": "O to 3 Ru", "OH*": "O to 3 Ru", "cyclo[CCH2CH2CH(O)CHCH2CH2CH]*": "O to 1 Ru; C to 2 Ru (×3); H to 1 Ru (×2)"}, "along_the_path": {"before": {"eV_against_the_top_on_the_structures_mesh": -0.84, "parting_C14–H15_Å": 1.14, "forming_H15–O22_Å": 2.22, "bonded": "O to 1 Ru; C to 2 Ru (×3); H to 1 Ru (×2); O to 3 Ru"}, "top": {"eV_against_the_top_on_the_structures_mesh": 0.0, "parting_C14–H15_Å": 1.51, "forming_H15–O22_Å": 1.3, "bonded": "O to 1 Ru; C to 2 Ru (×3); H to 1 Ru (×3); O to 3 Ru"}, "after": {"eV_against_the_top_on_the_structures_mesh": -0.9, "parting_C14–H15_Å": 4.37, "forming_H15–O22_Å": 0.97, "bonded": "O to 1 Ru; C to 2 Ru (×3); H to 1 Ru (×2); O to 3 Ru"}}, "at_the_top": {"bonds_to_the_slab_Å": {"O1–Ru(s)": [1.97], "C4–Ru(s)": [2.19, 2.36], "H5–Ru(s)": [1.82], "C12–Ru(s)": [2.24, 2.3], "H13–Ru(s)": [1.88], "C14–Ru(s)": [2.15, 2.17], "H15–Ru(s)": [1.84], "O22–Ru(s)": [2.06, 2.07, 2.2]}, "own_bonds_Å": {"O1–C2": 1.41, "C2–C4": 1.54, "C4–H5": 1.19, "C4–C6": 1.54, "C6–C9": 1.53, "C9–C12": 1.52, "C12–H13": 1.17, "C12–C14": 1.45, "C14–C16": 1.52, "C2–C19": 1.54, "C16–C19": 1.53}, "bader_charge_e": -1.62, "bader_charges_e": {"O1": -0.98, "C2": 0.53, "C4": -0.21, "C6": 0.03, "C9": 0.05, "C12": -0.19, "C14": -0.36, "C16": 0.04, "C19": 0.04, "O22": -0.93}, "work_function_eV": {"clean": 5.29, "with_it": 4.46}, "d_band_centre_of_the_bonded_atoms_when_clean_eV": -1.46, "largest_move_of_a_slab_atom_Å": 0.37, "wavenumbers_cm-1": "1508i 93 98 150 196 209 215 257 281 294 322 325 344 351 420 427 441 495 521 608 646 681 758 784 817 827 871 907 928 952 986 1010 1018 1034 1057 1074 1104 1161 1171 1176 1204 1244 1253 1262 1268 1292 1303 1327 1359 1407 1409 1415 1446 1489 1517 2014 2176 2722 2780 2791 2889 2896 2938 2955 2978 2994", "structure_Å": "O1 0.00 0.00 1.98; C2 -0.06 1.15 2.80; H3 0.76 1.05 3.55; C4 0.19 2.44 2.01; H5 1.36 2.33 1.82; C6 0.14 3.72 2.87; H7 0.71 4.51 2.34; H8 0.69 3.56 3.83; C9 -1.28 4.23 3.12; H10 -1.69 3.87 4.07; H11 -1.27 5.33 3.17; C12 -2.20 3.80 1.99; H13 -2.99 4.66 1.83; C14 -2.79 2.48 1.86; H15 -4.25 2.85 1.79; C16 -2.68 1.33 2.84; H17 -3.50 1.39 3.58; H18 -2.89 0.38 2.29; C19 -1.36 1.15 3.62; H20 -1.41 0.17 4.13; H21 -1.27 1.90 4.41; O22 -5.37 3.36 1.38; Ru(s) 0.09 0.15 0.02; Ru(s) -1.23 2.62 0.36; Ru(s) 1.43 2.52 0.01; Ru(s) -2.57 4.92 0.01; Ru(s) -3.90 2.46 0.02; Ru(s) -5.34 4.95 0.06; Ru(s) -6.72 2.49 0.07"}}, "notes": ["Whatever has over nine atoms other than H is in a wider cell than the rest. Each energy is taken against its own cell's clean slab."], "run_times": ["a search for a fragment's poses with the learned potential PET-MAD (121 atoms): 854 s on 16 vCPUs (AMD EPYC).", "a search for a step's saddles with the learned potential PET-MAD (122 atoms): 2,111 s on 16 vCPUs (Intel Xeon).", "rev-vdW-DF2 search for a saddle and its ends in our DFT code, with the learned potential PET-MAD choosing the steps (122 atoms): 4,986 s on 16 vCPUs (Intel Xeon).", "rev-vdW-DF2 relaxation of a slab in our DFT code (100 atoms): 82 s on 16 vCPUs (AMD EPYC).", "rev-vdW-DF2 single point on a slab in our DFT code, with a search for lower electronic states, 3 runs (100 to 122 atoms): 47 to 1,032 s each on 16 vCPUs (AMD EPYC).", "r²SCAN+rVV10 single point on a slab in our DFT code, with a search for lower electronic states, 2 runs (100 to 122 atoms): 266 to 466 s each on 16 vCPUs (AMD EPYC).", "optB88-vdW single point on a slab in our DFT code, with a search for lower electronic states, 2 runs (100 to 122 atoms): 78 to 202 s each on 16 vCPUs (AMD EPYC, Intel Xeon).", "RPBE single point on a slab in our DFT code, with a search for lower electronic states, 2 runs (100 to 122 atoms): 54 to 130 s each on 16 vCPUs (AMD EPYC).", "searches for saddles and their ends with a learned potential, and not DFT (122 atoms): 15 s on one shared H100.", "rev-vdW-DF2 force constants of an adsorbate by finite differences in our DFT code, 4 runs (122 atoms): 1,039 to 5,797 s each on 16 vCPUs (AMD EPYC, Intel Xeon)."]}